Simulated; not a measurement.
{"material": "amorphous Si₈₉N₁₁ at 2.512 g/cm³", "nominal_atomic_percent": {"N": 11.0, "Si": 89.0}, "how_its_cells_were_made": "Learned potentials (NEPs) cooled 6 melts of about 100 atoms (starting temperature 2500 to 2900 K) at 4.7 to 320 K/ps, at the stated density. Of several coolings of each, the amorphous one of lowest energy was annealed by the learned potential PET-MAD. The amorphous ones were 6 from NEP89. VASP, in r²SCAN+rVV10 without spin, then relaxed each glass's atoms at 0 K. Springs hindered gas molecules from forming while it was hot. The density is an input. So fast a quench leaves far more dangling bonds than a real film has, and the composition may really crystallise or unmix.", "cell": "Number 2 of 6. One cell's values scatter about the glass's.", "atoms_in_the_cell": {"N": 10, "Si": 88}, "structure": {"method": "A learned potential's quench, last relaxed in r²SCAN+rVV10 by our DFT code.", "cubic_cell_side_angstrom": 11.996, "positions_angstrom": {"N": [[9.61, 0.27, 10.61], [6.55, 4.1, 9.5], [8.55, 2.82, 11.16], [8.23, 8.09, 4.56], [4.34, 7.21, 1.89], [1.36, 11.61, 5.7], [3.64, 1.2, 6.35], [6.01, 3.27, 0.13], [4.39, 3.14, 8.37], [6.41, 1.54, 9.79]], "Si": [[2.48, 10.3, 9.77], [3.27, 4.43, 3.12], [6.38, 4.51, 4.95], [9.49, 3.02, 3.19], [11.19, 0.66, 9.92], [10.8, 6.42, 5.25], [9.05, 10.59, 10.57], [1.04, 9.92, 6.1], [5.39, 0.97, 6.44], [3.22, 4.97, 11.16], [5.17, 6.64, 8.18], [6.19, 4.84, 0.93], [7.03, 6.71, 11.63], [10.1, 7.59, 7.13], [3.47, 0.35, 9.51], [0.72, 2.69, 1.54], [4.84, 2.09, 0.7], [5.64, 11.93, 0.44], [6.97, 10.08, 9.44], [7.96, 4.77, 8.55], [10.87, 9.37, 9.79], [2.94, 1.35, 11.53], [1.08, 4.6, 3.69], [4.48, 8.54, 7.02], [8.84, 10.27, 0.91], [2.39, 9.13, 7.79], [6.59, 9.56, 7.17], [7.34, 2.78, 6.53], [7.99, 8.13, 1.24], [3.8, 8.86, 4.79], [3.14, 2.02, 7.83], [11.8, 0.4, 5.53], [2.41, 11.92, 1.33], [7.19, 7.5, 3.3], [9.56, 3.33, 7.36], [1.55, 8.5, 4.27], [4.78, 4.57, 9.29], [8.74, 1.01, 7.06], [10.84, 7.19, 10.6], [4.26, 5.48, 4.9], [3.69, 8.62, 10.9], [0.6, 10.56, 1.02], [8.56, 11.94, 4.92], [7.8, 1.45, 3.34], [1.36, 8.55, 1.85], [10.2, 4.06, 5.23], [0.24, 2.83, 5.1], [9.66, 4.13, 11.46], [4.22, 2.36, 2.88], [9.59, 4.86, 1.73], [7.67, 0.23, 1.33], [10.44, 10.66, 4.31], [11.56, 4.02, 8.38], [3.6, 8.63, 1.22], [5.92, 2.25, 4.47], [10.74, 0.04, 7.65], [8.86, 6.02, 10.36], [11.07, 9.71, 7.44], [4.33, 10.7, 1.88], [5.96, 2.33, 8.3], [11.49, 6.36, 8.55], [0.44, 10.77, 10.72], [6.92, 5.88, 6.82], [7.44, 5.18, 2.9], [4.49, 10.97, 4.18], [2.12, 1.45, 3.05], [5.83, 8.02, 10.07], [2.56, 5.49, 6.65], [10.68, 11.23, 2.07], [4.9, 7.34, 3.55], [9.1, 1.34, 11.88], [11.57, 3.03, 10.45], [7.95, 7.87, 6.29], [11.92, 4.91, 1.75], [2.12, 6.91, 10.66], [10.68, 1.59, 1.63], [1.41, 3.42, 7.07], [5.7, 11.95, 10.09], [6.91, 2.9, 10.72], [1.65, 3.21, 11.45], [2.79, 0.37, 5.08], [4.06, 5.58, 1.31], [9.93, 8.21, 4.01], [10.09, 7.3, 1.83], [1.08, 6.4, 5.11], [6.44, 11.12, 5.49], [1.75, 6.95, 8.34], [0.24, 6.93, 0.52]]}}, "density": {"method": "It's an input.", "g_per_cm3": 2.51}, "pressure": {"method": "The static pressure at that density, in r²SCAN+rVV10 by our DFT code.", "known_error": "It was within 1.5 GPa of VASP's in 19 films. It depends on the quench, and isn't a prediction of a deposited film's stress.", "gpa": 2.8}, "thermal_conductivity": {"method": "Calculated by the harmonic theory of Allen and Feldman, in r²SCAN+rVV10 without spin, by our plane-wave PAW DFT code. That relaxed the cell's atoms again at its volume, to 0.003 eV/Å, and found its force constants by perturbation theory, at 500 eV and the k-point (¼, ¼, ¼). They were interpolated to 4×4×4 wavevectors. The long-ranged forces of the Born charges are left out in this cell, where the filled and empty levels at that k-point, which may be a defect's, lie within 0.5 eV, and the levels there are smeared by 0.05 eV. A mode's diffusivity sums its couplings to the others by the heat flux, and we gave that sum's delta function a Gaussian's standard deviation of 1.2 meV, which is four spacings of the lower half of the modes. The modes have Bose–Einstein statistics, and the structure is frozen at every temperature. Anharmonicity, the long free paths of sound waves, any electrons' heat and a film's interfaces are left out.", "known_error": "It failed its check, and can read far too low. For 17 films of silicon nitride, silicon and carbon at room temperature, it gave a median 0.7 of the measured value, and 0.4 to 1.0 for eight in ten. It told them apart no better than one constant does. Hydrogenated silicon came out at a third of the measured value, and a bulk diamond-like carbon at under a tenth. Three carbon films read 0.8 to 1.5 at room temperature, and 0.4 to 0.9 at 100 K.", "cautions": ["Some of these results are doubtful; see the notes after them."], "at_300_k_w_per_m_k": 0.811, "along_x_y_and_z_at_300_k_w_per_m_k": [0.776, 0.81, 0.848], "by_temperature_w_per_m_k": {"100 K": 0.469, "150 K": 0.628, "200 K": 0.721, "250 K": 0.776, "300 K": 0.811, "400 K": 0.85, "500 K": 0.87, "600 K": 0.881}, "notes_on_the_results": {"cautions": ["In this cell, halving or doubling the Gaussian changes the value at 300 K by 10%.", "In this cell, halving or doubling the Gaussian changes the value at 100 K by 17%."]}}, "run_times": ["r²SCAN+rVV10 relaxation, perturbation theory and Allen–Feldman sums in our DFT code (98 atoms): 506 s on 16 vCPUs (AMD EPYC)."]}